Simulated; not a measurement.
{"formula": "Mg8RuPd2", "space_group": "Immm", "property": "electric field gradients and quadrupole couplings", "method": {"name": "r²SCAN", "program": "our DFT code", "known_error": "In our tests on 74 crystals, 83 quadrupole couplings of various elements lay typically 10% from the measured ones, and within 25% four times in five, though small ones can be far off."}, "notes": ["The gradients are for atoms at rest. Vzz is the tensor's principal value of largest size. A coupling is the size of eQVzz/h, for the isotope's tabulated quadrupole moment Q (Stone, IAEA, INDC(NDS)-0833, 2021). A site's number counts its element's sites in the structure's order.", "The gradient at Pd is what is left of large parts that cancel. In our repeats of gradients over 0.3 × 10²¹ V/m² that passed our other checks, our DFT code's and VASP's sizes differed by over a quarter at 3 of 36 sites of Pd and 12 of 55 of Pt."], "caution": "Some of these results are doubtful; see the notes after them.", "values": {"sites": {"Mg1": {"Vzz_1e21_V_per_m2": 0.61, "asymmetry": 0.55, "Vzz_axis": "along a", "isotope": "25Mg", "quadrupole_coupling_size_MHz": 2.92, "highest_NQR_line_MHz": 0.833}, "Mg2": {"Vzz_1e21_V_per_m2": 1.82, "asymmetry": 0.48, "Vzz_axis": "along b", "isotope": "25Mg", "quadrupole_coupling_size_MHz": 8.75, "highest_NQR_line_MHz": 2.52}, "Mg3": {"Vzz_1e21_V_per_m2": -1.33, "asymmetry": 0.64, "Vzz_axis": "towards a neighbouring Ru", "isotope": "25Mg", "quadrupole_coupling_size_MHz": 6.41, "highest_NQR_line_MHz": 1.8}, "Ru": {"Vzz_1e21_V_per_m2": -4.85, "asymmetry": 0.19, "isotope": "101Ru", "quadrupole_coupling_size_MHz": 53.9, "highest_NQR_line_MHz": 16.1}, "Pd": {"Vzz_1e21_V_per_m2": 4.05, "asymmetry": 0.96, "isotope": "105Pd", "quadrupole_coupling_size_MHz": 64.7, "highest_NQR_line_MHz": 17.2}}}, "structure": {"cell": {"a": 4.413, "b": 7.381, "c": 12.223}, "sites": [["Mg", "4g", 0, 0.3088, 0], ["Mg", "4i", 0, 0, 0.1389], ["Mg", "8l", 0, 0.2174, 0.3471], ["Ru", "2b", 0, 0.5, 0.5], ["Pd", "4j", 0.5, 0, 0.297]], "relaxed_in": "r²SCAN", "starting_structure": "a calculated one from the Alexandria database"}, "ground_state": {"method": "r²SCAN", "program": "our DFT code", "energy_above_hull_meV_per_atom": 53, "magnetic_order": "none"}, "notes_on_the_results": {"notes": ["At Ru and Pd, a coarser mesh of k-points may change the gradient by up to a quarter, or by 0.04 × 10²¹ V/m² where it is small.", "Where the asymmetry is near 1, Vzz's sign and axis say little."]}, "run_times": {"this_property": ["Our DFT code, r²SCAN single point with electric field gradients (11 atoms, 960 k-points): 12 s on 16 vCPUs (AMD EPYC).", "Our DFT code, r²SCAN single point with electric field gradients (11 atoms, 480 k-points): 23 s on 4 vCPUs (AMD EPYC).", "Together these used 4.7 vCPU-minutes."]}}